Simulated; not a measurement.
{"formula": "C14H18Cl2N2PdS2", "space_group": "P2_1/c", "property": "electric field gradients and quadrupole couplings", "method": {"name": "r²SCAN+rVV10", "program": "dft", "known_error": "In our tests on 74 crystals, 83 quadrupole couplings of various elements lay typically 10% from the measured ones, and within 25% four times in five, though small ones can be far off."}, "notes": ["The gradients are for atoms at rest. Vzz is the tensor's principal value of largest size. A coupling is the size of eQVzz/h, for the isotope's tabulated quadrupole moment Q (Stone, IAEA, INDC(NDS)-0833, 2021). A site's number counts its element's sites in the structure's order.", "Our tests had no ²H, and no ¹⁴N in a molecule. Where water or a CH₃, NH₃ or NH₄ group turns, a measured coupling is an average, and can be far smaller."], "caution": "Some of these results are doubtful; see the notes after them.", "values": {"sites": {"N": {"Vzz_1e21_V_per_m2": -3.26, "asymmetry": 0.9, "isotope": "14N", "quadrupole_coupling_size_MHz": 1.61, "highest_NQR_line_MHz": 1.57}, "H1": {"Vzz_1e21_V_per_m2": 3.08, "asymmetry": 0.1, "isotope": "2H", "quadrupole_coupling_size_MHz": 0.213, "highest_NQR_line_MHz": 0.165}, "H2": {"Vzz_1e21_V_per_m2": 3.14, "asymmetry": 0.09, "isotope": "2H", "quadrupole_coupling_size_MHz": 0.217, "highest_NQR_line_MHz": 0.168}, "H3": {"Vzz_1e21_V_per_m2": 2.85, "asymmetry": 0.08, "isotope": "2H", "quadrupole_coupling_size_MHz": 0.197, "highest_NQR_line_MHz": 0.151}, "H4": {"Vzz_1e21_V_per_m2": 2.91, "asymmetry": 0.08, "isotope": "2H", "quadrupole_coupling_size_MHz": 0.201, "highest_NQR_line_MHz": 0.154}, "H5": {"Vzz_1e21_V_per_m2": 2.87, "asymmetry": 0.07, "isotope": "2H", "quadrupole_coupling_size_MHz": 0.198, "highest_NQR_line_MHz": 0.152}, "H6": {"Vzz_1e21_V_per_m2": 2.78, "asymmetry": 0.02, "isotope": "2H", "quadrupole_coupling_size_MHz": 0.192, "highest_NQR_line_MHz": 0.145}, "H7": {"Vzz_1e21_V_per_m2": 2.82, "asymmetry": 0.03, "isotope": "2H", "quadrupole_coupling_size_MHz": 0.195, "highest_NQR_line_MHz": 0.148}, "H8": {"Vzz_1e21_V_per_m2": 2.83, "asymmetry": 0.08, "isotope": "2H", "quadrupole_coupling_size_MHz": 0.196, "highest_NQR_line_MHz": 0.151}, "H9": {"Vzz_1e21_V_per_m2": 2.77, "asymmetry": 0.03, "isotope": "2H", "quadrupole_coupling_size_MHz": 0.191, "highest_NQR_line_MHz": 0.145}, "Pd": {"Vzz_1e21_V_per_m2": null}, "C1": {"Vzz_1e21_V_per_m2": 2.5, "asymmetry": 0.16}, "C2": {"Vzz_1e21_V_per_m2": -2.87, "asymmetry": 0.21}, "C3": {"Vzz_1e21_V_per_m2": 2.41, "asymmetry": 0.17}, "C4": {"Vzz_1e21_V_per_m2": 2.37, "asymmetry": 0.23}, "C5": {"Vzz_1e21_V_per_m2": -2.47, "asymmetry": 0.37}, "C6": {"Vzz_1e21_V_per_m2": 2.42, "asymmetry": 0.17}, "C7": {"Vzz_1e21_V_per_m2": 2.53, "asymmetry": 0.08}, "S": {"Vzz_1e21_V_per_m2": -23.6, "asymmetry": 0.76, "isotope": "33S", "quadrupole_coupling_size_MHz": 39.6, "highest_NQR_line_MHz": 21.6}, "Cl": {"Vzz_1e21_V_per_m2": 16.1, "asymmetry": 0.18, "Vzz_axis": "towards a neighbouring Pd", "isotope": "35Cl", "quadrupole_coupling_size_MHz": 31.8, "highest_NQR_line_MHz": 16.0}}}, "structure": {"cell": {"a": 14.415, "b": 7.845, "c": 7.472, "beta": 101.91}, "sites": [["N", "4e", 0.0818, 0.0757, 0.2478], ["H", "4e", 0.0387, 0.1462, 0.3129], ["H", "4e", 0.0985, 0.5342, 0.8213], ["H", "4e", 0.1006, 0.0863, 0.7513], ["H", "4e", 0.2401, 0.5747, 0.2153], ["H", "4e", 0.2439, 0.5554, 0.6943], ["H", "4e", 0.323, 0.6729, -0.0041], ["H", "4e", 0.3738, 0.7372, 0.2245], ["H", "4e", 0.3863, 0.1055, 0.1568], ["H", "4e", 0.4445, 0.7369, 0.057], ["Pd", "2a", 0, 0, 0], ["C", "4e", 0.1632, 0.1541, 0.7308], ["C", "4e", 0.1643, 0.1689, 0.2284], ["C", "4e", 0.2428, 0.0629, 0.7102], ["C", "4e", 0.2451, 0.0827, 0.2025], ["C", "4e", 0.3239, 0.1482, 0.684], ["C", "4e", 0.3242, 0.1732, 0.1803], ["C", "4e", 0.387, 0.6719, 0.1035], ["S", "4e", 0.4272, 0.0433, 0.6539], ["Cl", "4e", 0.0779, 0.7399, 0.0328]], "relaxed_in": "r²SCAN+rVV10", "starting_structure": "a measured one from the Crystallography Open Database"}, "ground_state": {"method": "r²SCAN+rVV10", "program": "dft", "energy_above_hull_meV_per_atom": 181, "magnetic_order": "none"}, "notes_on_the_results": {"notes": ["In 10²¹ V/m², Vzz comes out as −9.29 (asymmetry 0.40) at Pd. That isn't given as a value, since it's what is left of large parts that cancel, on which our codes have disagreed.", "By Löwdin's projections, Cl's p orbital along the axis of Vzz holds 1.67 electrons, and the two across it 1.94 each on average. These counts move charge from anions to cations, so they compare only between sites with like neighbours, and to about 0.03 electron. In our tests such counts followed large changes of a gradient, but not always those of about 10%.", "Where the asymmetry is near 1, Vzz's sign and axis say little.", "The remaining notes are on the crystal's structure and ground state.", "In our tests on crystals of molecules, so narrow a gap in r²SCAN+rVV10 was typically 25 to 40% narrower than HSE06's."]}, "run_times": {"this_property": ["r²SCAN+rVV10 single point with electric field gradients (78 atoms, 48 k-points): 39 s on 16 vCPUs (Intel Xeon).", "r²SCAN+rVV10 single point (78 atoms, 48 k-points): 54 s on 16 vCPUs (Intel Xeon).", "Together these used 25 vCPU-minutes."]}}